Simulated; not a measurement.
{"formula": "Sr2Rh4InSb3", "space_group": "P-4m2", "property": "magnetic moments under pressure", "method": {"name": "r²SCAN, from cells of slightly less and more volume with the shape and atoms relaxed, at 0 K", "program": "dft", "known_error": "In our tests of r²SCAN on three strongly magnetic metals, the net moment's fall with pressure was within 12% of the measured one in two of them, but three times too small in YFe₂, and in 29 crystals whose d ln m/d ln V was 1 or more, another meta-GGA found no magnetic order in half, and typically differed by a factor of two in the rest."}, "notes": ["The values leave out spin–orbit coupling."], "caution": "Some of these results are doubtful; see the notes after them.", "structure": {"cell": {"a": 4.533, "c": 10.712}, "sites": [["Sr", "2g", 0, 0.5, 0.2472], ["Rh", "1a", 0, 0, 0], ["Rh", "1b", 0.5, 0.5, 0], ["Rh", "2g", 0, 0.5, 0.6308], ["In", "1c", 0.5, 0.5, 0.5], ["Sb", "1d", 0, 0, 0.5], ["Sb", "2g", 0, 0.5, 0.8724]], "relaxed_in": "r²SCAN", "starting_structure": "a calculated one from the Alexandria database"}, "values": {"log_moment_slope_with_log_volume": null, "hydrostatic_bulk_modulus_GPa": 97.6}, "ground_state": {"method": "r²SCAN", "program": "dft", "energy_above_hull_meV_per_atom": 0, "magnetic_order": "ferromagnetic", "kind_of_order_is_decided_in_this_method": false}, "notes_on_the_results": {"notes": ["With 2% less and more volume (steps of 0.02 in ln V), and the shape and atoms relaxed, in the same magnetic order, the pressure changes by +2.00 and −1.90 GPa, which is a bulk modulus of 97.6 GPa. Each 1% of volume changes a by 0.49% and c by 0.01%.", "The integral of the spin density's size, which is 0.07 μB per atom, changes by −22.95% when squeezed and by +12.93% when stretched. Those make no single slope, as where the spin state changes. The squeezed side alone gives a d ln m/d ln V of 11.48 and the stretched side 6.46, and neither counts as a result.", "Its elastic constants didn't settle whether the structure is mechanically stable, and these results are for it with its symmetry kept.", "The remaining notes are on the crystal's structure and ground state.", "The magnetic order is undecided, since the lowest states are too close to rank with confidence. DFT often gives a metal weak moments that the real one lacks, so this one's may not be real."]}, "run_times": {"this_property": ["r²SCAN relaxation in a fixed cell, 7 runs (10 atoms, 384 k-points, spin-polarised): from 23 s (1 step) to 45 s (3 steps) on 16 vCPUs (AMD EPYC), summing to 4.2 min."]}}